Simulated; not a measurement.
{"formula": "BaSrSi", "space_group": "Pnma", "property": "large polarons", "method": {"name": "r²SCAN, by Fröhlich's model and Feynman's solution of it, from the band masses, the Born charges and the vibrations at Γ", "program": "dft", "known_error": "In our tests on six simple semiconductors and halides, the electrons' coupling lay within 20% of the value that follows from measurements in five (listed by Devreese, arXiv:cond-mat/0004497) and was half of it in CuCl (whose measured phonon we took from memory), and holes, edges of d or f bands and compounds of Pb, Bi or Po weren't tested."}, "notes": ["Masses are in electron masses, at the polar phonons' energy from each band edge, and α is the Fröhlich coupling. The model leaves out short-range forces, which can trap a carrier whatever its α.", "Here k is in the reciprocal vectors of the cell that is given."], "caution": "Some of these results are doubtful; see the notes after them.", "structure": {"cell": {"a": 8.121, "b": 5.326, "c": 10.083}, "sites": [["Ba", "4c", 0.1496, 0.25, 0.0822], ["Sr", "4c", 0.0128, 0.25, 0.6653], ["Si", "4c", 0.2355, 0.25, 0.4001]], "relaxed_in": "r²SCAN", "starting_structure": "a calculated one from the Alexandria database"}, "values": {"electron_frohlich_coupling": null, "electron_polaron_binding_meV": null, "electron_polaron_mass_m_e": null, "hole_frohlich_coupling": 1.23, "hole_polaron_binding_meV": 29, "hole_polaron_mass_m_e": 2.6, "mean_longitudinal_polar_phonon_meV": 23}, "ground_state": {"method": "r²SCAN", "program": "dft", "energy_above_hull_meV_per_atom": 62, "magnetic_order": "none"}, "notes_on_the_results": {"notes": ["ε∞ is 14.27 and ε₀ is 26.9, and 1/ε∞ − 1/ε₀, as a mean over directions, is 0.0330. The longitudinal polar modes that screen most lie between 12 and 29 meV.", "Electrons, at Γ: the conductivity mass is 1.2, and α uses ⟨√m⟩² = 1.2. Summed over the polar modes, α is 0.88, and with a mean phonon of 23 meV the length √(ħ/2mω) is 11.7 Å. The polaron is bound by 20.9 meV, and its mass is 1.4. None of these numbers for the electrons counts as a value, since in r²SCAN another valley at a point near k = (0, 0.37, 0), or a flat stretch of the band, lies within 0.05 eV of their edge, and the model leaves that out.", "Holes, at Γ: the conductivity mass is 2.1, and α uses ⟨√m⟩² = 2.3. Summed over the polar modes, α is 1.23, and with a mean phonon of 23 meV the length √(ħ/2mω) is 8.4 Å. The polaron is bound by 29.4 meV, and its mass is 2.6. By direction and band, the masses run from about 1.2 to 3.6 or more, so one mass stands for them only roughly. Another valley at the zone-boundary point k = (0, 0.5, 0.5), 0.11 eV further from the gap, is left out.", "With so narrow a calculated gap, ε∞ and a light band's mass can be far off, and the polarons' values with them.", "The remaining notes are on the crystal's structure and ground state.", "The crystal lies 62 meV per atom above another structure of this formula, one built by analogy with a form of BaCaSi, in space group Pnma too but with its atoms arranged differently.", "At its size, the gap in r²SCAN is typically 20 to 40% too narrow, by our tests, and can be under half the real one."]}, "run_times": {"this_property": ["r²SCAN DFPT Γ-point phonons, permittivity and Born charges with their ground state (12 atoms, 90 k-points, further k-points of its own for the field's response): 3.0 min on 16 vCPUs (Intel Xeon).", "r²SCAN single point with band energies (12 atoms, 48 k-points, bands at 56 k-points): 14 s on 16 vCPUs (Intel Xeon).", "r²SCAN single point with band energies, 4 runs (12 atoms, 48 k-points): from 17 s (bands at 7 k-points) to 25 s (bands at 19 k-points) on 4 vCPUs (Intel Xeon), summing to 88 s.", "Together these used 57 vCPU-minutes."]}}